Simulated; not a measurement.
{"formula": "Sr2MnPd3As4", "space_group": "P-4m2", "property": "electric field gradients and quadrupole couplings", "method": {"name": "r²SCAN", "program": "dft", "known_error": "In our tests on 74 crystals, none a known magnet or with a U, 83 quadrupole couplings lay typically 10% from the measured ones, but small ones can be far off, and in four salts with nearly degenerate d orbitals Fe's Mössbauer splittings were mostly 1.6 to 3 times too large."}, "notes": ["The gradients are for atoms at rest. Vzz is the tensor's principal value of largest size. A coupling is the size of eQVzz/h, for the isotope's tabulated quadrupole moment Q (Stone, IAEA, INDC(NDS)-0833, 2021). A site's number counts its element's sites in the structure's order.", "The gradients are those of the magnetic state, whose order, uneven filling of the orbitals or slight distortion can give a site a gradient or an asymmetry that the structure's symmetry forbids. Where it makes a site's atoms differ, the largest is given. An NQR line leaves out the hyperfine field of that order, which would split it.", "The remaining notes are on the crystal's structure and ground state.", "r²SCAN can give a metal moments that are too large, or that the real one lacks, and can choose the wrong order."], "caution": "Some of these results are doubtful; see the notes after them.", "structure": {"cell": {"a": 4.406, "c": 10.39}, "sites": [["Sr", "2g", 0, 0.5, 0.257], ["Mn", "1a", 0, 0, 0], ["Pd", "1b", 0.5, 0.5, 0], ["Pd", "2g", 0, 0.5, 0.6188], ["As", "1c", 0.5, 0.5, 0.5], ["As", "1d", 0, 0, 0.5], ["As", "2g", 0, 0.5, 0.8651]], "relaxed_in": "r²SCAN", "starting_structure": "a calculated one from the Alexandria database"}, "values": {"sites": {"Sr": {"Vzz_1e21_V_per_m2": 0.92, "asymmetry": 0.67, "isotope": "87Sr", "quadrupole_coupling_size_MHz": 6.77, "highest_NQR_line_MHz": 1.09}, "Mn": {"Vzz_1e21_V_per_m2": 1.37, "asymmetry": 0.0, "isotope": "55Mn", "quadrupole_coupling_size_MHz": 11.0, "highest_NQR_line_MHz": 3.29}, "Pd1": {"Vzz_1e21_V_per_m2": null}, "Pd2": {"Vzz_1e21_V_per_m2": null}, "As1": {"Vzz_1e21_V_per_m2": -13.4, "asymmetry": 0.0, "Vzz_axis": "along c", "isotope": "75As", "quadrupole_coupling_size_MHz": 101, "highest_NQR_line_MHz": 50.3}, "As2": {"Vzz_1e21_V_per_m2": -13.7, "asymmetry": 0.0, "Vzz_axis": "along c", "isotope": "75As", "quadrupole_coupling_size_MHz": 103, "highest_NQR_line_MHz": 51.3}, "As3": {"Vzz_1e21_V_per_m2": -5.1, "asymmetry": 0.02, "Vzz_axis": "at right angles to c", "isotope": "75As", "quadrupole_coupling_size_MHz": 38.4, "highest_NQR_line_MHz": 19.2}}}, "ground_state": {"method": "r²SCAN", "program": "dft", "energy_above_hull_meV_per_atom": 20, "magnetic_order": "antiferromagnetic"}, "notes_on_the_results": {"notes": ["In 10²¹ V/m², Vzz comes out as +1.05 (asymmetry 0.00) at Pd1 and −3.35 (asymmetry 0.19) at Pd2. That isn't given as a value, since it's what is left of large parts that cancel, on which our codes have disagreed.", "By Löwdin's projections, As1's p orbital along the axis of Vzz holds 1.31 electrons, and the two across it 1.09 each on average; As2's p orbital along the axis of Vzz holds 1.31 electrons, and the two across it 1.09 each on average; As3's p orbital along the axis of Vzz holds 1.38 electrons, and the two across it 1.29 each on average. These counts move charge from anions to cations, so they compare only between sites with like neighbours, and to about 0.03 electron. In our tests such counts followed large changes of a gradient, but not always those of about 10%.", "At Sr and Mn, a coarser mesh of k-points may change the gradient by up to a quarter, or by 0.04 × 10²¹ V/m² where it is small."]}, "run_times": {"this_property": ["r²SCAN single point with electric field gradients, 2 runs (20 atoms, spin-polarised): 69 s (256 k-points) and 73 s (484 k-points) on 16 vCPUs (AMD EPYC).", "r²SCAN single point (20 atoms, 256 k-points, spin-polarised): 70 s on 16 vCPUs (AMD EPYC).", "Together these used 57 vCPU-minutes."]}}